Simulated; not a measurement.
{"formula": "InAl3P4", "space_group": "P-43m", "property": "a dopant's or impurity's charge states, levels and formation energy", "of": {"defect": "Ce on Al's site"}, "series": ["Guests on Al's site in InAl3P4 (P-43m)", "Ce on Al's site in different crystals"], "results": {"r²SCAN": {"method": {"name": "r²SCAN supercell at one k-point, searched from several starting structures in PBEsol, corrected for its size, and set against HSE06's band edges, with the energies of the states that are stable or nearly so from a larger supercell of 96 atoms", "program": "VASP 6.6.1 for the supercells and the alignment of the band edges, and our DFT code for the host's permittivities, gap in HSE06 and competing phases, with our own scripts for the search, the relaxations and the size correction", "known_error": "Levels of a 4f shell weren't checked against measurement. In r²SCAN, Eu's lay 1.1 and 2.9 eV nearer the valence band, in two crystals, than an empirical model of spectra puts them. Formation energies were checked only for 8 interstitial 3d metals in Si, and were 0.43 eV (16%) from measured ones on average, and mostly too low.", "formation_energies": "They are VASP's, all shifted by under 0.01 eV, which is our DFT code's difference from it on single points at a charge of 0, each with its own elements. That is because VASP's PAW files here are lighter."}, "values": {"host_band_gap_in_HSE06_eV": 2.4, "stable_charges": [1, 0], "transition_levels": [{"charges": "+1/0", "above_valence_band_eV": 0.57, "below_conduction_band_eV": 1.83}], "formation_energy_with_fermi_level_at_valence_band_top_eV": {"+2": 2.35, "+1": 1.84, "0": 2.41, "-1": 5.06, "-2": 8.08}, "formation_energy_with_fermi_level_in_mid_gap_eV": 2.41, "growth_for_these_energies": {"favours_the_defect": "most", "chemical_potentials_from_elements_at_0_K_eV": {"Ce": -2.81, "Al": -0.74}, "in_equilibrium_with": ["the phases into which the crystal would decompose, in its place", "solid AlP from the Materials Project", "solid CeP from the Materials Project"]}, "unpaired_electrons": {"+1": 0, "0": 1}}, "bader_charges": {"method": "Bader's partition of r²SCAN's density in our DFT code, on VASP's structures and spins, in units of e. They are usually much smaller than formal charges.", "by_the_cell's_charge": {"+1": {"guest": 1.74, "atom_that_it_replaces": 2.2, "nearest_neighbours": [{"element": "P", "count": 4, "mean_charge": -1.66, "in_the_perfect_crystal": -1.89}]}, "0": {"guest": 1.68, "atom_that_it_replaces": 2.2, "nearest_neighbours": [{"element": "P", "count": 4, "mean_charge": -1.77, "in_the_perfect_crystal": -1.89}]}}}, "second_code": {"method": "Our DFT code repeated the stable states in r²SCAN as single points on VASP's structures and spins, with its own PAW files and its own energies of the elements. It then searched each for a lower electronic state, with the spin free and the atoms held. The structures, the band edges, any change in a larger supercell and any hydrogen-like estimate are taken from the first calculation, so those aren't checked.", "levels_above_valence_band": {"(+1/0)": {"VASP_eV": 0.57, "dft_eV": 0.55, "difference_as_percent_of_the_gap": -0.8}}, "formation_energy_from_the_elements_in_mid_gap": {"VASP_eV": 0.34, "dft_eV": 0.34, "difference_as_percent": 0.3}, "search_by_charge": {"+1": "It found no state more than 0.05 eV lower.", "0": "It found no state more than 0.05 eV lower."}}, "g0w0": {"method": "Our DFT code ran G₀W₀ from r²SCAN, without spin–orbit coupling, on the host's own cell, with a k-mesh of 3×3×3, and on the defect's closed shells, with the supercell's 48 sites and one k-point. A closed shell's quasiparticle gives the level with the atoms held, and our own code corrects that for the cell's size, taking its charge as a point. VASP's energy of the relaxation that follows is added where an electron leaves, and subtracted where one arrives. A level that takes several electrons at once is the mean of its steps. These levels weren't converged in the cell's size or checked against measurements, and a d or f level can depend strongly on the functional from which G₀W₀ starts.", "host's_gap_eV": 2.68, "levels": {"(+1/0)": {"r²SCAN's_level_as_percent_of_HSE06's_gap": 24, "doubt": "Our DFT code warned of this quasiparticle, or it mixes several of r²SCAN's orbitals.", "G₀W₀'s_level_above_its_valence_band_eV": 0.71, "as_percent_of_its_gap": 26, "steps": [{"from_charge": 1, "to_charge": 0, "G₀W₀'s_level_with_the_atoms_held_eV": 0.91, "r²SCAN's_relaxation_energy_eV": 0.25, "change_in_a_larger_supercell_eV": 0.05}]}}}}, "HSE06": {"method": {"name": "HSE06 supercell at one k-point, with the atoms relaxed from where r²SCAN left them after a search in PBEsol, and corrected for its size, with r²SCAN's changes of energy in a larger supercell of 96 atoms", "program": "Our DFT code, after the semilocal runs in VASP 6.6.1, with our own scripts for the search, the relaxations and the size correction", "known_error": "Levels of a 4f shell weren't checked against measurement. In r²SCAN, Eu's lay 1.1 and 2.9 eV nearer the valence band, in two crystals, than an empirical model of spectra puts them."}, "values": {"host_band_gap_eV": 2.4, "stable_charges": [0], "transition_levels": []}}, "DD-RSH-CAM": {"method": {"name": "DD-RSH-CAM supercell at one k-point, with the atoms relaxed from where r²SCAN left them after a search in PBEsol, and corrected for its size, with r²SCAN's changes of energy in a larger supercell of 96 atoms", "program": "Our DFT code, after the semilocal runs in VASP 6.6.1, with our own scripts for the search, the relaxations and the size correction", "known_error": "Levels of a 4f shell weren't checked against measurement. In r²SCAN, Eu's lay 1.1 and 2.9 eV nearer the valence band, in two crystals, than an empirical model of spectra puts them."}, "values": {"host_band_gap_eV": 2.55, "stable_charges": [0], "transition_levels": []}}}, "formation_energy_from_the_elements_in_mid_gap": {"about": "The guest comes from its element at 0 K, and any atom that it replaces returns to its own, so no compound limits their chemical potentials. The Fermi level is in the middle of HSE06's gap, and each method has its own lowest charge there. The elements have r²SCAN's structures and magnetic orders in each method, but for weak moments and moves worth under 0.05 eV, and any change that r²SCAN found in a larger supercell is added in each. Unless it's noted otherwise, the r²SCAN and rev-vdW-DF2 values are VASP's, shifted by our DFT code's difference from it on single points in r²SCAN. The HSE06 value comes from the same code and supercells as its levels, with no dispersion forces. The rev-vdW-DF2 value comes from single points in VASP on r²SCAN's structures and spins, at each charge within 0.5 eV of the lowest in r²SCAN. HSE06's and rev-vdW-DF2's formation energies haven't been checked against measurements. HSE06's value rests on elemental Ce, and a hybrid is poorly suited to a metal with partly filled d bands.", "r²SCAN": {"program": "VASP, shifted towards our DFT code", "charge": 0, "energy_eV": 0.34}, "HSE06": {"program": "our DFT code", "charge": 0, "energy_eV": -0.5, "by_charge_with_fermi_level_at_valence_band_top_eV": {"0": -0.5}}, "rev-vdW-DF2": {"program": "VASP, shifted towards our DFT code", "charge": 0, "energy_eV": 1.03}, "agreement": {"on_the_sign": "they disagree", "spread_eV": 1.53, "spread_as_percent_of_the_mean_size": 245}}, "explaining_quantities": {"about": "These are for the first supercell, and the charges that came out stable, except those whose energy is only an estimate. Each functional relaxes from the last one's structure, and stops once it's predicted to gain under 8 meV more (16 in r²SCAN, after its first step), so distances may be a few hundredths of an Å off its own minimum, or still the last one's. One k-point can split bonds that should be equal, by as much as 6% for a soft centre in a narrow gap, and so a splitting of that size doesn't show a real distortion. A guest's move off its site may be false too. Orbitals are Kohn–Sham ones at the supercell's one k-point, which misses the band edges, and count from that functional's own valence-band top with no correction for the cell's charge, so they aren't transition levels. The nearest atoms needn't all be bonded.", "host_band_edges_on_r²SCAN's_structure_with_the_mean_potentials_aligned": {"r²SCAN": {"valence_band_top_eV": 0.0, "conduction_band_bottom_eV": 2.06}, "HSE06": {"valence_band_top_eV": -0.28, "conduction_band_bottom_eV": 2.12}}, "host_static_permittivity_in_r²SCAN_principal_values": [10.2, 10.2, 10.2], "r²SCAN": {"moments_and_shares": "within VASP's atomic spheres", "nearest_atoms_of_the_replaced_atom_Å": {"P": [2.38, 2.38, 2.38, 2.38]}, "by_charge": {"+1": {"nearest_atoms_Å": {"P": [2.66, 2.67, 2.67, 2.84]}, "guest_off_its_site_Å": 0.54, "largest_move_of_a_host_atom_Å": 0.44, "the_cell's_moment_μB": 0, "highest_filled_orbital": {"eV": -0.32, "percent_on_the_guest": 26}, "lowest_empty_orbital": {"eV": 0.42, "percent_on_the_guest": 98}}, "0": {"nearest_atoms_Å": {"P": [2.76, 2.76, 2.76, 2.77]}, "guest_off_its_site_Å": 0.08, "largest_move_of_a_host_atom_Å": 0.42, "the_cell's_moment_μB": 1, "moment_on_the_guest_μB": 0.95, "highest_filled_orbital": {"eV": 0.87, "percent_on_the_guest": 97}, "lowest_empty_orbital": {"eV": 1.81, "percent_on_the_guest": 100}}}}, "HSE06": {"moments_and_shares": "Hirshfeld's and Voronoi's, in our DFT code", "nearest_atoms_of_the_replaced_atom_Å": {"P": [2.38, 2.38, 2.38, 2.39]}, "by_charge": {"0": {"nearest_atoms_Å": {"P": [2.75, 2.75, 2.76, 2.76]}, "guest_off_its_site_Å": 0.06, "largest_move_of_a_host_atom_Å": 0.4, "the_cell's_moment_μB": 1, "moment_on_the_guest_μB": 1.01, "highest_filled_orbital": {"eV": -0.23, "percent_on_the_guest": 22}, "lowest_empty_orbital": {"eV": 2.7, "percent_on_the_guest": 8}}}}, "DD-RSH-CAM": {"moments_and_shares": "Hirshfeld's and Voronoi's, in our DFT code", "nearest_atoms_of_the_replaced_atom_Å": {"P": [2.38, 2.38, 2.38, 2.38]}, "by_charge": {"0": {"nearest_atoms_Å": {"P": [2.73, 2.73, 2.75, 2.76]}, "guest_off_its_site_Å": 0.08, "largest_move_of_a_host_atom_Å": 0.4, "the_cell's_moment_μB": 1, "moment_on_the_guest_μB": 1.01, "highest_filled_orbital": {"eV": -0.26, "percent_on_the_guest": 6}, "lowest_empty_orbital": {"eV": 2.87, "percent_on_the_guest": 7}}}}}, "structure": {"host": {"relaxed_in": "r²SCAN", "relaxed_by": "our DFT code", "cell": {"a": 5.579}, "sites": [["In", "1a", 0, 0, 0], ["Al", "3c", 0, 0.5, 0.5], ["P", "4e", 0.261, 0.261, 0.261]], "starting_structure": "an ordered model of a disordered alloy, made by putting other elements into a structure from the Materials Project or the Crystallography Open Database and relaxing it with the learned potential PET-OMat"}, "defect_in_r²SCAN": {"supercell_vectors_Å": [[-5.579, -5.579, 5.579], [-5.579, 5.579, 5.579], [-5.579, 0.0, -11.159]], "the_16_nearest_atoms_from_the_guest_by_charge_Å": {"+1": [["P", -1.39, 1.26, -1.88], ["P", -1.37, -1.9, 1.27], ["P", 2.06, 1.2, 1.21], ["P", 1.77, -1.59, -1.56], ["In", 0.38, 2.56, 2.56], ["Al", -2.57, -0.33, 2.59], ["Al", -2.57, 2.6, -0.31], ["P", -3.77, 1.04, 1.04], ["In", 0.36, 2.54, -3.15], ["In", 0.4, -3.16, 2.55], ["Al", -2.55, -3.18, -0.31], ["Al", -2.55, -0.32, -3.18], ["Al", 3.24, 2.57, -0.29], ["Al", 3.24, -0.31, 2.57], ["P", -1.12, 1.03, 3.9], ["P", -1.13, 3.93, 1.06]], "0": [["P", -1.71, 1.49, -1.58], ["P", 1.77, 1.47, 1.52], ["P", -1.65, -1.63, 1.51], ["P", 1.69, -1.59, -1.51], ["In", 0.05, 2.77, 2.81], ["In", 0.03, 2.77, -2.85], ["Al", -2.84, -0.09, 2.81], ["Al", -2.85, 2.8, -0.03], ["In", 0.06, -2.91, 2.8], ["Al", 2.92, 2.8, -0.01], ["Al", 2.89, -0.09, -2.83], ["Al", -2.86, -0.07, -2.88], ["In", 0.02, -2.9, -2.83], ["Al", 2.92, -0.07, 2.84], ["Al", -2.85, -2.94, 0.0], ["Al", 2.91, -2.93, -0.03]]}}}, "notes": {"on all the methods": ["Charges from +2 to −3 were calculated, in a supercell of 48 atoms whose images lie 9.7 Å apart. There, at one mean-value k-point, away from Γ, VASP relaxed 53 defect structures with PBEsol, and then, with r²SCAN, the best at each charge that the defect held. A relaxation stops, often at its first step in the second functional, once it is predicted to gain under 4 meV more in the first or 8 meV in the second (16 after its first step), and that gain is counted. One that runs out of steps may have up to 50 meV left. The size correction (after Kumagai and Oba) uses a static permittivity of 10.2. Of the structures in PBEsol, 20 began from random distortions, at charges of +1, 0 and −1. Where PBEsol left other forms near the best there, the lowest few were relaxed in r²SCAN too. Last, six in PBEsol began from the best structure of a nearby charge. That stage found no clearly lower state that is counted. Since the first supercell's size can decide between close structures, three more of them, at charges of +1 and 0, were relaxed in r²SCAN in a larger one too. No clearly lower state came of that.", "Only the nearest neighbours are listed, so longer bonds may be left out.", "Every value leaves out spin–orbit coupling, which in r²SCAN narrows the host's gap by 0.04 eV (2%).", "The host was relaxed with its symmetry kept. On a coarser k-mesh that both codes took, VASP's gap with the supercell's PAW files differs from our DFT code's in HSE06 by +0.001 eV (+0.1%), and in DD-RSH-CAM by +0.004 eV (+0.1%).", "DD-RSH-CAM's share of exact exchange comes from the electronic permittivity in r²SCAN, and wasn't made self-consistent. Fitted to the screening in the random-phase approximation on r²SCAN's bands, its inverse range is 1.23 Å⁻¹.", "The search can still miss a lower structure. In 91 settled defects of a random sample, twelve further random starting structures at each charge that they held lowered the least energy at some Fermi level by over 0.1 eV in 11, in r²SCAN's first supercell. The median of those falls was 0.4 eV (17% of the gap), and the largest 1.9 eV. Counting unstable charges too, 27 of 424 states fell by over 0.1 eV. This record's values include no such further random structures.", "To scale any error here, 0.1 eV is 4.2% of this crystal's gap in HSE06. The tests and other runs of ours that the methods' notes cite mostly used earlier builds of the programs."], "on r²SCAN": ["Aligned by the mean electrostatic potential, HSE06's valence-band top lies 0.28 eV below r²SCAN's, and its conduction-band bottom 0.06 eV above r²SCAN's, whose gap is 2.06 eV with the supercell's settings. Unless it is said below, a deep level stays put while those edges move, so its depth changes by that edge's shift.", "With r²SCAN, VASP also relaxed the states that are stable or nearly so in a larger supercell, of 96 atoms whose images lie 13.7 Å apart, and corrected them likewise. That changed their energies by 0.00 eV at +1 and +0.05 eV at 0. One more state was run in that cell, but at a charge of −1, a carrier that was held in the first cell didn't stay localised there by our test, which can be too strict, so its energy is less sure. The results include those changes, while the structures and the relaxation that follows a capture are the first cell's. Any other charge takes the change of the nearest one that was repeated. Counting from the valence-band top, the first cell alone gave (+1/0) at 0.52 eV.", "Where one more hole or electron leaves the structure and the other spins much as they were, the number of such carriers that are taken to move with their band edge grows by at most one, and beyond the stable charges it doesn't fall. ", "No negative state was found to be stable in the gap (though the crossing (0/−1) lies only 0.25 eV inside the conduction band).", "At a charge of +1, it has 4 P at 2.66 to 2.84 Å, where Al had 4 P at 2.38 Å, and lies 0.5 Å off the site. At a charge of 0, with one unpaired electron and 96% of the atoms' spin on one Ce, it has 4 P at 2.76 Å, where Al had 4 P at 2.38 Å.", "These energies put the crystal 12 meV per atom above its competing phases of other formulas, which is within the functional's error, so it is taken as level with them, which narrows the chemical potentials' range or fixes them.", "Of that relaxation, 0.05 eV is the correction for the cell's size, mostly for the ions' polarisation beyond it. The motion and its forces are only those within the cell. By the forces that set off that motion, the phonons' mean energy is 28 meV. That makes the band 0.20 eV wide at half its height in the cold, and 0.28 eV at 300 K. The two states' parabolas cross 2.5 eV up, which is the classical barrier to capture without light. Any error in HSE06's gap passes into these energies. Stiff modes rule the phonons' mean energy, and far softer ones the atoms' motion, so that Huang–Rhys factor can't be trusted. This isn't the light of a transition within Ce's own d or f shells, which wasn't calculated. In our tests of an earlier version of this method in GaN, emission peaks were 0.15 to 0.9 eV too low, or 4 to 26% of its gap.", "Where Ce has a partly filled d or f shell, its levels are less sure, since r²SCAN misplaces such a shell. Spin–orbit coupling is left out, though it is strong in the f shell of Ce.", "With the Fermi level at the valence-band top, the formation energy is 11.37 eV at a charge of −3. By these runs that charge is never stable, and in a larger cell the defect may not keep it.", "At a charge of +2 and −2, where it isn't stable, the last carriers may be the band's own, which only so small a cell holds near the defect. HSE06 often makes so wide a gap too narrow, by a few tenths of an eV or, in the widest, by over 2 eV, so levels may lie further from one edge or both than is given, and one just inside the true gap may be missed. The edges' error also passes into the formation energies of charged states, and of those with a shallow or localised carrier.", "The chemical potentials rest on energies at 0 K in r²SCAN, by our DFT code, of the elements, the host and any competing phases, each relaxed within its symmetry and searched for lower magnetic states in small cells. Those phases were picked from lists of known and predicted crystals by earlier calculations and learned potentials' estimates, so one may have been missed. Unmeasured cells that seem to be only the host with a little of the guest weren't counted.", "The formation energy depends only on the difference between the two chemical potentials, and other pairs may give the same."], "on HSE06": ["Our DFT code then relaxed the perfect cell and six of the defect's structures in HSE06, on the same lattice. The perfect cell's atoms moved by up to 0.01 Å, which gained 0.00 eV, and the defect's structures were given the same moves beforehand. The valence-band top and the gap of 2.40 eV are HSE06's by our DFT code for the crystal's own cell, whose atoms were relaxed likewise, but on a k-mesh and with its symmetry kept. That hardly changed the gap.", "At each structure's end our DFT code searched for a lower electronic state, with the net spin free. The atoms were held in that search, so it can miss a state that is lower only once they have moved. For the states that count it found none more than 0.03 eV lower.", "With r²SCAN, VASP also relaxed the states that are stable or nearly so in a larger supercell, of 96 atoms whose images lie 13.7 Å apart, and corrected them likewise. That changed their energies by 0.00 eV at +1 and +0.05 eV at 0. One more state was run in that cell, but at a charge of −1, a carrier that was held in the first cell didn't stay localised there by our test, which can be too strict, so its energy is less sure. HSE06 wasn't run in that cell, and its energies at those charges are given the same changes. Any other charge takes the change of the nearest one that was repeated.", "The defect is neutral at every Fermi level, with no level found in the gap. No positive state was found to be stable in the gap (though the crossing (+1/0) lies only 0.07 eV inside the valence band). No negative state was found to be stable in the gap (though the crossing (0/−1) lies only 0.28 eV inside the conduction band).", "Counting from the valence-band top, the study from r²SCAN's energies, in the same gap, has (+1/0) at 0.57 eV.", "At a charge of 0, with one unpaired electron and 99% of the atoms' spin on one Ce, it has 4 P at 2.75 Å, where Al had 4 P at 2.38 Å.", "In HSE06 some of the charge is in a band at a charge of −2 and −3, so those are left out.", "The defect's own relaxation in HSE06 gained 0.08 eV at +2, 0.09 eV at +1, 0.01 eV at 0 and 0.02 eV at −1.", "Where Ce has a partly filled d or f shell, its levels are less sure, since its starting structures and spins come from semilocal functionals, and a hybrid too can misplace such a shell. Spin–orbit coupling is left out, though it is strong in the f shell of Ce.", "HSE06 often makes so wide a gap too narrow, by a few tenths of an eV or, in the widest, by over 2 eV, so levels may lie further from one edge or both than is given, and one just inside the true gap may be missed."], "on DD-RSH-CAM": ["Our DFT code then relaxed the perfect cell and six of the defect's structures in DD-RSH-CAM, on the same lattice. The perfect cell's atoms hardly moved. The valence-band top and the gap of 2.55 eV are DD-RSH-CAM's by our DFT code for the crystal's own cell, whose atoms were relaxed likewise, but on a k-mesh and with its symmetry kept. That hardly changed the gap. DD-RSH-CAM's share of exact exchange falls from 100% at short range to 13% at long range, which is the inverse of the crystal's electronic permittivity, and is half way between at 0.4 Å.", "At each structure's end our DFT code searched for a lower electronic state, with the net spin free. The atoms were held in that search, so it can miss a state that is lower only once they have moved. At a charge of −2 the state that counts is that search's, with one unpaired electron, and lies 0.08 eV below the state with three unpaired electrons from which the search began, which is part of its gain on relaxing.", "With r²SCAN, VASP also relaxed the states that are stable or nearly so in a larger supercell, of 96 atoms whose images lie 13.7 Å apart, and corrected them likewise. That changed their energies by 0.00 eV at +1 and +0.05 eV at 0. One more state was run in that cell, but at a charge of −1, a carrier that was held in the first cell didn't stay localised there by our test, which can be too strict, so its energy is less sure. DD-RSH-CAM wasn't run in that cell, and its energies at those charges are given the same changes. Any other charge takes the change of the nearest one that was repeated.", "The defect is neutral at every Fermi level, with no level found in the gap. No positive state was found to be stable in the gap (though the crossing (+1/0) lies only 0.05 eV inside the valence band). No negative state was found to be stable in the gap (though the crossing (0/−1) lies only 0.18 eV inside the conduction band).", "Counting from the valence-band top, the study from r²SCAN's energies, in HSE06's gap of 2.4 eV, has (+1/0) at 0.57 eV.", "At a charge of 0, with one unpaired electron and 99% of the atoms' spin on one Ce, it has 4 P at 2.74 Å, where Al had 4 P at 2.38 Å.", "In DD-RSH-CAM some of the charge is in a band at a charge of −3, so that state is left out.", "The defect's own relaxation in DD-RSH-CAM gained 0.16 eV at +2, 0.19 eV at +1, 0.01 eV at 0, 0.02 eV at −1 and 0.08 eV at −2.", "Where Ce has a partly filled d or f shell, its levels are less sure, since its starting structures and spins come from semilocal functionals, and a hybrid too can misplace such a shell. Spin–orbit coupling is left out, though it is strong in the f shell of Ce."]}, "run_times": ["HSE06 single point, with a search for lower states, in our DFT code (48 atoms): 54 s on 8 vCPUs (AMD EPYC).", "HSE06 relaxation, with a search for lower states, in our DFT code, 7 runs (48 atoms): 34 to 2,882 s each on 8 vCPUs (AMD EPYC, Intel Xeon).", "HSE06 band edges of the host in our DFT code, 2 runs (8 atoms): 5 to 9 s each on 16 vCPUs (AMD EPYC).", "HSE06 relaxation of the host's own cell in our DFT code (8 atoms): 13 s on 8 vCPUs (AMD EPYC).", "DD-RSH-CAM single point, with a search for lower states, in our DFT code (48 atoms): 67 s on 8 vCPUs (AMD EPYC).", "DD-RSH-CAM relaxation, with a search for lower states, in our DFT code, 7 runs (48 atoms): 33 to 3,794 s each on 8 vCPUs (AMD EPYC, Intel Xeon).", "DD-RSH-CAM band edges of the host in our DFT code, 2 runs (8 atoms): 6 to 10 s each on 16 vCPUs (AMD EPYC).", "DD-RSH-CAM relaxation of the host's own cell in our DFT code (8 atoms): 36 s on 8 vCPUs (Intel Xeon).", "HSE06 single point of a reference in our DFT code, 2 runs (1 atoms): 11 to 15 s each on 8 vCPUs (AMD EPYC).", "r²SCAN single point, with a search for lower states, in our DFT code, 3 runs (48 atoms): 22 to 479 s each on 8 vCPUs (AMD EPYC, Intel Xeon).", "r²SCAN single point of a reference in our DFT code, 2 runs (1 atoms): 7 to 9 s each on 8 vCPUs (Intel Xeon).", "G₀W₀ of the host in our DFT code (8 atoms): 8 s on 16 vCPUs (Intel Xeon).", "G₀W₀ of a doped supercell in our DFT code (48 atoms): 94 s on 16 vCPUs (Intel Xeon)."]}